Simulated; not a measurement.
{"formula": "BaGa2Al4", "space_group": "Cmmm", "property": "optical response and colour of a metal", "method": {"name": "r²SCAN", "program": "dft", "known_error": "In our tests on 21 metals, its reflectance near 633 nm missed the measured one by 4 percentage points in the median, but by 19 to 28 in copper, TiN and AuAl₂, and in an earlier test by 38 in VN."}, "notes": ["The spectrum is that of independent particles, without local fields or spin–orbit coupling. The free electrons' damping isn't calculated, but taken as 0.1 eV. The transitions between bands are smeared by 0.1 eV, and their lifetimes, which would smooth peaks and dips, are left out.", "A reflectance is a flat surface's at normal incidence, and the colour is that of its mirror reflection in daylight. They and ε are means over polarisations. The film is free-standing and has that mean ε, and the sunlight is AM1.5G. The sphere is far smaller than the wavelength, and a value for a range is a mean over photon energy. The dip is the lowest clear local minimum from 390 to 750 nm, and its place is only rough.", "The lowest plasmon is taken as the first energy at which ε₁ rises through zero with an ε₂ under 2, or under 5 if that zero is sharp. The strongest peak of energy loss can lie far higher. Over 8 eV ε₁ often grazes zero, so the plasmon can be many eV wide, and another zero could have counted. Its energy hasn't been tested against measurement."], "values": {"unscreened_plasma_energy_of_free_electrons_eV": 5.79, "least_unscreened_plasma_energy_over_polarisations_eV": 4.31, "polarisation_of_plasmon_and_onset": "along a", "lowest_plasmon_eV": 12.53, "interband_onset_eV": null, "reflectance_percent": {"450 nm": 71, "550 nm": 70, "633 nm": 66, "650 nm": 66}, "permittivity_at_633_nm": {"ε1": -7.9, "ε2": 33}, "dip_in_reflectance": {"wavelength_nm": 630, "reflectance_percent": 66}, "interband_ε2": {"0.5 eV": 65, "0.75 eV": 38, "1 eV": 44, "1.25 eV": 38, "1.5 eV": 40, "2 eV": 33, "3 eV": 17, "5 eV": 3.2}, "plasmonic_quality_−ε1/ε2_at_633_nm": 0.24, "colour_CIELAB": {"L*": 86, "a*": -1, "b*": -2, "C*": 2}, "sunlight_absorbed_by_an_opaque_piece_percent": 30, "daylight_through_a_10_nm_film_percent": 12, "width_of_hyperbolic_range_eV": 0.0, "absorption_of_a_small_sphere_in_water_um2_per_um3": {"400 to 700 nm": 8.6, "700 to 1350 nm": 3.3}, "mean_interband_ε2_from_800_to_2500_nm": 42}, "structure": {"cell": {"a": 4.478, "b": 15.052, "c": 4.368}, "sites": [["Ba", "2a", 0, 0, 0], ["Ga", "4j", 0, 0.4029, 0.5], ["Al", "4i", 0, 0.3052, 0], ["Al", "4j", 0, 0.1912, 0.5]], "relaxed_in": "r²SCAN", "starting_structure": "a calculated one from the Alexandria database"}, "ground_state": {"method": "r²SCAN", "program": "dft", "energy_above_hull_meV_per_atom": 58, "magnetic_order": "none"}, "notes_on_the_results": {"notes": ["The free electrons' plasma energy is 5.79 eV (6.5 along a, 4.3 along b and 6.3 along c). The plasmon is given for light polarised along a, where the crystal conducts best. With the transitions between bands, the lowest plasmon lies at 12.53 eV, where that polarisation's ε₁ rises through zero and ε₂, with the free electrons' part, is 0.19.", "For light polarised along a, the ε₂ of the transitions between bands is already over 1 at 0.3 eV, the lowest energy that is looked at, so no onset is given. A clear window, in which it stays under 1 just above the plasmon, is looked for only where the plasmon lies under 5 eV.", "At 633 nm, depending on the polarisation, it reflects 64% along a, 63% along b and 70% along c, a contrast of 7 points.", "The absorption of a small sphere of it in water has no strong, clear peak between 0.5 and 5 eV, but rises to 68 μm² per μm³ by 5 eV. The sphere's plasmon needs ε₁ near −3.5 and a small ε₂.", "From 0.65 eV to 1.61 eV, ε₁ is negative for one polarisation and positive for another. But to count as hyperbolic it has to be larger in size than ε₂ in both, and no such range is 0.05 eV wide. Within that stretch it comes nearest at 0.83 eV, where ε is −47 + 39i along a, 24 + 43i along b and −47 + 54i along c."]}, "run_times": {"this_property": ["r²SCAN single point with independent-particle optics (7 atoms, 400 k-points, 100-point k-mesh for the optics, 74 bands, k·p interpolation between the k-points): 53 s on 4 vCPUs (AMD EPYC)."]}}